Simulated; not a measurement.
{"formula": "CaMn8O16", "space_group": "Pc", "property": "relaxed structure and formation energy", "method": {"name": "r²SCAN+U (U = 1.7 eV on Mn)", "program": "dft", "known_error": "On oxides and halides with a U in our tests, it missed measured formation enthalpies by 0.03 eV per atom and volumes by 1% on average. Its competing phases and elements may have used any of our builds. Put on one zero, their energies agreed within 0.13 meV per atom in nine of ten, but about one magnetic run in fifty ended in another state."}, "notes": ["The hull is built from a list of measured and predicted phases of these elements, in the same method. Most of those were relaxed by a learned potential and then loosely by DFT, which in a few left the potential's cell as it was.", "The energies of the metals with a U, and of O₂, F₂ and Cl₂, each have a shift that is fitted to measured formation enthalpies.", "A label such as Mn1 counts that element's sites, in the structure's order.", "The formation energy is relative to fcc Ca, Mn's fitted energy and O₂'s fitted energy.", "Our list of phases has no other structure of this formula, so none was compared.", "The relaxed crystal is itself among the listed phases, one from the Materials Project.", "In our tests on oxides, the gap in r²SCAN with a U missed measured ones by 0.5 eV on average, and was about as often too wide as too narrow.", "r²SCAN+U can choose the wrong magnetic order, or give one to a crystal that really has none."], "caution": "Some of these results are doubtful; see the notes after them.", "structure": {"cell": {"a": 9.228, "b": 5.823, "c": 13.398, "beta": 131.23}, "sites": [["Ca", "2a", -0.0317, 0.1121, -0.0245], ["Mn", "2a", 0.1022, 0.3758, 0.7675], ["Mn", "2a", 0.0991, 0.1241, 0.2711], ["Mn", "2a", 0.3865, 0.3808, 0.5705], ["Mn", "2a", 0.3963, 0.1183, 0.0779], ["Mn", "2a", 0.4469, 0.1193, 0.785], ["Mn", "2a", 0.4536, 0.3789, 0.2874], ["Mn", "2a", 0.7387, 0.1354, 0.5914], ["Mn", "2a", 0.7394, 0.361, 0.0904], ["O", "2a", 0.1817, 0.3725, 0.3837], ["O", "2a", 0.1799, 0.1062, 0.8979], ["O", "2a", 0.2647, 0.0982, 0.5999], ["O", "2a", 0.2746, 0.3623, 0.0959], ["O", "2a", 0.3287, 0.1295, 0.2973], ["O", "2a", 0.3291, 0.3731, 0.7928], ["O", "2a", 0.5231, 0.347, 0.0666], ["O", "2a", 0.5194, 0.1274, 0.5711], ["O", "2a", 0.5635, 0.3692, 0.7649], ["O", "2a", 0.5727, 0.1239, 0.2707], ["O", "2a", 0.6631, 0.1135, 0.9714], ["O", "2a", 0.6574, 0.3847, 0.4732], ["O", "2a", 0.8505, 0.1131, 0.2182], ["O", "2a", 0.8475, 0.3834, 0.7132], ["O", "2a", 0.9812, 0.3374, 0.1308], ["O", "2a", 0.9898, 0.1218, 0.6418]], "relaxed_in": "r²SCAN+U (U = 1.7 eV on Mn)", "before_relaxation": {"source": "a calculated one from the Materials Project", "space_group": "Pc", "cell": {"a": 9.799, "b": 5.967, "c": 13.977, "beta": 134.18}, "sites": [["Ca", "2a", 0, 0.1239, 0], ["Mn", "2a", 0.1043, 0.3745, 0.7598], ["Mn", "2a", 0.1046, 0.1242, 0.2696], ["Mn", "2a", 0.3934, 0.377, 0.5746], ["Mn", "2a", 0.4102, 0.1209, 0.082], ["Mn", "2a", 0.44, 0.1248, 0.7802], ["Mn", "2a", 0.4448, 0.3734, 0.2823], ["Mn", "2a", 0.739, 0.1268, 0.5936], ["Mn", "2a", 0.7391, 0.3694, 0.0945], ["O", "2a", 0.2039, 0.374, 0.3855], ["O", "2a", 0.2086, 0.117, 0.8923], ["O", "2a", 0.2705, 0.1084, 0.5872], ["O", "2a", 0.2735, 0.3553, 0.0883], ["O", "2a", 0.3006, 0.1254, 0.2665], ["O", "2a", 0.3084, 0.3762, 0.7698], ["O", "2a", 0.539, 0.3683, 0.0879], ["O", "2a", 0.5425, 0.1258, 0.5911], ["O", "2a", 0.5611, 0.3731, 0.7702], ["O", "2a", 0.5716, 0.121, 0.279], ["O", "2a", 0.6375, 0.1226, 0.9716], ["O", "2a", 0.6388, 0.3783, 0.4731], ["O", "2a", 0.8675, 0.1192, 0.2252], ["O", "2a", 0.8708, 0.3752, 0.7216], ["O", "2a", 0.9714, 0.3484, 0.1272], ["O", "2a", 0.9778, 0.112, 0.6321]]}}, "values": {"formation_energy_eV_per_atom": -2.017, "energy_above_hull_meV_per_atom": 11, "band_gap_eV": 0.59, "density_g_per_cm3": 4.51, "volume_Å3_per_atom": 10.83, "magnetic_order": "antiferromagnetic", "kind_of_order_is_decided_in_this_method": false, "net_moment_μB_per_formula_unit": 0.0, "dimensions_of_bonding": 3, "is_polar": true, "nearest_neighbours_Å": {"Mn–O": 1.8, "Ca–O": 2.4}, "neighbours": {"Ca": "11 O at 2.40 to 3.30 Å and 2 Mn at 3.22 and 3.29 Å", "Mn1 and Mn3": "6 O at 1.89 to 2.17 Å [MnO₆ octahedron, uneven bonds, angles 79 to 101°]", "Mn2, Mn4, Mn5, Mn6, Mn7 and Mn8": "6 O at 1.80 to 1.95 Å [MnO₆ octahedron, angles 79 to 102°]", "O1, O5, O6, O7, O8 and O12": "3 Mn at 1.80 to 2.05 Å", "O2, O4 and O16": "3 Mn at 1.86 to 2.09 Å and 1 Ca at 2.51 to 2.75 Å", "O3 and O15": "3 Mn (2 at 1.87 to 1.92 and 1 at 2.17 Å, the nearest two 97 to 98° apart) and 1 Ca at 2.40 Å", "O9, O10, O13 and O14": "3 Mn at 1.90 to 1.96 Å and 1 Ca at 3.09 to 3.30 Å", "O11": "3 Mn (2 at 1.91 and 1 at 1.92 Å) and 1 Ca at 2.78 Å"}, "shortest_distances_of_other_pairs_Å": {"Mn–Mn": 2.85}, "lowest_mixture_of_other_formulas": [{"formula": "MnO2", "space_group": "P4_2/mnm", "share_of_atoms": 0.48, "formation_energy_eV_per_atom": -1.836, "structure_is_from": "the Materials Project"}, {"formula": "Mn5O8", "space_group": "C2/m", "share_of_atoms": 0.26, "formation_energy_eV_per_atom": -1.976, "structure_is_from": "the Materials Project"}, {"formula": "Ca2Mn3O8", "space_group": "C2/m", "share_of_atoms": 0.26, "formation_energy_eV_per_atom": -2.432, "structure_is_from": "the Materials Project"}], "energy_above_that_mixture_meV_per_atom": 11}, "notes_on_the_results": {"notes": ["DFT reaches this structure both by itself and after a learned potential has taken the relaxation's first steps. No distortion of lower symmetry was looked for, except any that an order of spins or orbitals brings, so the crystal may be unstable against one.", "Through its 11 O, Ca shares faces with 3 Mn, edges with 7 Mn, and corners with 10 Mn. Through its 6 O, each Mn shares a face with 0 to 1 Ca, edges with 0 to 2 Ca and 4 Mn, and corners with 0 to 3 Ca and 4 Mn (Mn–O–Mn 123 to 135°).", "The magnetic order is undecided, since the lowest states are too close to rank with confidence.", "Occupations of the d shells' natural orbitals, out of 1 for each spin, with U = 1.7 eV on Mn: Mn1, majority 0.99 × 3, 0.96, 0.45 and minority 0.25, 0.17, 0.09, 0.07, 0.06; Mn2, majority 0.99 × 3, 0.49 × 2 and minority 0.34, 0.31, 0.13, 0.12 × 2; Mn3, majority 0.99 × 3, 0.96, 0.44 and minority 0.25, 0.17, 0.09, 0.07, 0.05; Mn4, majority 0.99 × 3, 0.47 × 2 and minority 0.34, 0.33, 0.17, 0.13, 0.12. Other sites are left out.", "The electrons with a U may settle in several states, and this is the lowest that a search found in this cell.", "Whether the band gap is direct is left open, since the calculated cell, of 100 atoms, is nearly 8 copies of a smaller one, whose bands it folds together."]}, "run_times": {"relaxation_and_ground_state": ["The learned potential PET-OMat, first guess at the structure, which DFT may not use (50 atoms): 13 s on 4 vCPUs (Intel Xeon).", "r²SCAN+U single point, 10 runs (50 atoms, spin-polarised): from 74 s to 8.6 min (both of those: 18 k-points) on 4 vCPUs, summing to 33 min.", "r²SCAN+U single point, 5 runs (50 atoms, spin-polarised): from 73 s (18 k-points) to 1.7 min (96 k-points) on 16 vCPUs, summing to 7.2 min.", "r²SCAN+U single point (50 atoms, 96 k-points, spin-polarised): 7 s on one H100 GPU.", "r²SCAN+U search for the lowest filling of the orbitals, 2 runs (spin-polarised, light settings): 42 s (50 atoms, 9 k-points) and 2.8 min (100 atoms, 4 k-points) on 16 vCPUs.", "r²SCAN+U search for the lowest filling of the orbitals (50 atoms, 9 k-points, spin-polarised, light settings): 8.6 min on 4 vCPUs (AMD EPYC 7R43).", "r²SCAN+U relaxation, 2 runs (50 atoms, spin-polarised): 8 s (18 k-points, 8 steps) and 12 s (72 k-points, 9 steps) on one H100 GPU.", "r²SCAN+U single point, 58 runs (spin-polarised): from 43 s (100 atoms, 6 k-points, light settings) to 4.5 min (100 atoms, 24 k-points, light settings) on 16 vCPUs (Intel Xeon), summing to 1.8 h.", "r²SCAN+U relaxation, 6 runs (spin-polarised): from 2.8 min (50 atoms, 48 k-points, 8 steps) to 16 min (100 atoms, 24 k-points, 13 steps) on 16 vCPUs (Intel Xeon), summing to 38 min.", "r²SCAN+U single point with band energies, 2 runs (100 atoms, 40 k-points, spin-polarised): 6.7 min (bands at 14 k-points) and 15 min (bands at 71 k-points) on 16 vCPUs (Intel Xeon).", "Together these used 51 vCPU-hours and 28 s of an H100."]}}